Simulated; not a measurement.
{"formula": "GeAs4Se7", "space_group": "P-3m1", "property": "pair of antisites", "of": {"defect": "As and Ge on each other's sites", "charge": 0}, "method": {"name": "r²SCAN+rVV10 supercell, relaxed in a fixed cell", "program": "dft", "known_error": "It wasn't checked against measurement; in our tests larger cells changed it by up to 0.52 eV, and may change it by more where the two atoms aren't neighbours or leave their sites."}, "notes": ["Only the neutral defect was calculated, though in a crystal with a gap a charged one may cost less.", "An element's sites are numbered in the order in which the structure lists them."], "caution": "The crystal's structure or ground state is in some doubt; see the notes after the results.", "structure": {"cell": {"a": 3.799, "c": 21.958}, "sites": [["Ge", "1a", 0, 0, 0], ["As", "2d", "1/3", "2/3", 0.1562], ["As", "2d", "1/3", "2/3", 0.4207], ["Se", "1b", 0, 0, 0.5], ["Se", "2c", 0, 0, 0.2211], ["Se", "2d", "1/3", "2/3", 0.6451], ["Se", "2d", "1/3", "2/3", 0.9245]], "relaxed_in": "r²SCAN+rVV10", "starting_structure": "a calculated one from the Alexandria database"}, "values": {"energy_to_exchange_two_nearby_atoms_eV": null}, "ground_state": {"method": "r²SCAN+rVV10", "program": "dft", "energy_above_hull_meV_per_atom": 59, "magnetic_order": "none"}, "notes_on_the_results": {"notes": ["Its energy isn't settled. The crystal itself has a lower form, into which the defect lets it relax. With both atoms back on their own sites, the supercell of 84 atoms relaxes to 3 meV per atom under the crystal, or 0.22 eV in all. There As has moved furthest, by 0.40 Å, and to within 0.1 Å the space group is P1. In a supercell of 84 atoms that repeats every 10.1 Å, the calculation gave 0.05 eV for the exchange of As1–Ge (4.07 Å). The swap is set against the supercell relaxed without it, which lies 0.22 eV under the undistorted crystal. A lone swap's energy in this crystal may be very different, so nothing here counts as a value. A learned potential (PET-OMat) gave DFT its first guess.", "The remaining notes are on the crystal's structure and ground state.", "At its size, the gap in r²SCAN+rVV10 is typically 20 to 40% too narrow, by our tests, and can be under half the real one."]}, "run_times": {"this_property": ["The learned potential PET-OMat, relaxations of a supercell with an antisite pair (84 atoms, 1 defect position): 26 s on 16 vCPUs (AMD EPYC).", "r²SCAN+rVV10 relaxation in a fixed cell, 2 runs (84 atoms, 9 k-points): 5.1 min (12 steps) and 6.2 min (15 steps) on 16 vCPUs (Intel Xeon).", "r²SCAN+rVV10 single point, 4 runs (84 atoms): from 89 s (9 k-points, spin-polarised) to 3.2 min (24 k-points) on 16 vCPUs, summing to 10 min.", "r²SCAN+rVV10 single point, 2 runs (12 atoms): 22 s (63 k-points) and 45 s (168 k-points) on 4 vCPUs (Intel Xeon).", "Together these used 6.0 vCPU-hours.", "Its runs, timed or not, include those on the perfect crystal."]}}